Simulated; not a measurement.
{"series": "the step X• + H₂ → X–H + H (X is the site's own atom), at the dangling bonds in a stack of SiO₂ on Si(001) (model 4)", "what_changes": "the site", "about": "These values are gathered from the members' own records, and the series may have further members that aren't given here. A pair of members is compared in the methods that have both. The methods disagree on it if two put it in opposite orders, each by more than any stated margin, and it's otherwise too close to tell if one is within that margin. Signs are counted likewise. A percentage is null where the mean size is within the margin. Agreement between methods doesn't show that they're right.", "quantities": [{"quantity": "the barrier from the start, in eV", "methods_and_checks": ["Plane-wave PAW DFT, with waves that fade out about a cutoff of 510 eV and end at 561, the one k-point (¼, ¼, ¼) and 0.01 eV of Gaussian smearing. A learned potential proposed each route, and r²SCAN and HSE06 each relaxed its ends and its elastic band, unless a member's note says otherwise. The other hybrids are single points on HSE06's path, and the other functionals on r²SCAN's. Each member has its own lowest route, so the partner atoms can differ, as well as what the series changes. A route has a start and an end. Each is this route's own local minimum, with the reactants or the products side by side, and their lowest form can lie well under it. A site alone was relaxed once from the clean stack's structure, with no search for lower forms. Against 10 measured activation energies of H₂'s reaction with dangling bonds and of the H's loss, with zero-point terms, HSE06 was 0.35 eV off on average (16% of their size). That missed our marks, but beat predicting no change between like cases. The others' mean misses were: HISS 0.36 eV (17%), r²SCAN 0.39 eV (18%). At the Si and Ge of a channel, its barriers counted from H₂ in the gas were on average 0.33 eV too low (21%), and its energies to free an H atom 0.48 eV too high (18%). Some of the measured barriers count from H₂ dissolved in the oxide, which could move that first error by 0.1 eV (6%) either way. Those are all in Si, SiGe, SiC or SiO₂, and no other material's, passivant's or step's energy was checked."], "members": [{"member": "a dangling bond on Si, backed by three O, at H124, 3.8 Å into the amorphous SiO₂ from interface 1, Si(001) under SiO₂", "HSE06": 0.41, "HISS": 0.42, "LC-ωPBE": 0.44, "r²SCAN": 0.4, "r²SCAN+rVV10": 0.41, "RPBE": 0.51}, {"member": "a dangling bond on Si, backed by three O, at H128, 3.3 Å into the amorphous SiO₂ from interface 1, Si(001) under SiO₂", "note": "In r²SCAN another route's end, with the products placed otherwise, lies 0.51 eV under this one's, so the barrier from there is that much higher.", "HSE06": 0.51, "HISS": 0.52, "LC-ωPBE": 0.56, "r²SCAN": 0.51, "r²SCAN+rVV10": 0.51, "RPBE": 0.62}, {"member": "a dangling bond on Si, backed by three Si (a centre of the Pb family), at H119, 1.3 Å into the Si from interface 1, Si(001) under SiO₂", "note": "In HSE06 and r²SCAN the H that is given off ends bonded to Si105, and not as a free atom.", "HSE06": 0.59, "HISS": 0.76, "LC-ωPBE": 0.88, "r²SCAN": 0.53, "r²SCAN+rVV10": 0.53, "RPBE": 0.44}], "agreement": {"margin": 0.05, "all methods": {"on_each_member's_sign": {"agree": 3, "disagree": 0}, "on_each_pair's_order": {"agree": 1, "disagree": 2}}, "HISS against HSE06": {"on_each_member's_sign": {"agree": 3, "disagree": 0}, "on_each_pair's_order": {"agree": 3, "disagree": 0}, "mean_difference": 0.0633, "mean_absolute_difference_as_percent_of_the_mean_size": 12.6, "mean_absolute_difference_in_changes_between_members_as_percent_of_their_mean_size": 88.9}, "LC-ωPBE against HSE06": {"on_each_member's_sign": {"agree": 3, "disagree": 0}, "on_each_pair's_order": {"agree": 3, "disagree": 0}, "mean_difference": 0.123, "mean_absolute_difference_as_percent_of_the_mean_size": 24.5, "mean_absolute_difference_in_changes_between_members_as_percent_of_their_mean_size": 144.4}, "r²SCAN against HSE06": {"on_each_member's_sign": {"agree": 3, "disagree": 0}, "on_each_pair's_order": {"agree": 2, "disagree": 0, "too_close_to_tell": 1}, "mean_difference": -0.0233, "mean_absolute_difference_as_percent_of_the_mean_size": 4.6, "mean_absolute_difference_in_changes_between_members_as_percent_of_their_mean_size": 33.3}, "r²SCAN+rVV10 against HSE06": {"on_each_member's_sign": {"agree": 3, "disagree": 0}, "on_each_pair's_order": {"agree": 2, "disagree": 0, "too_close_to_tell": 1}, "mean_difference": -0.02, "mean_absolute_difference_as_percent_of_the_mean_size": 4.0, "mean_absolute_difference_in_changes_between_members_as_percent_of_their_mean_size": 33.3}, "RPBE against HSE06": {"on_each_member's_sign": {"agree": 3, "disagree": 0}, "on_each_pair's_order": {"agree": 1, "disagree": 2}, "mean_difference": 0.02, "mean_absolute_difference_as_percent_of_the_mean_size": 23.8, "mean_absolute_difference_in_changes_between_members_as_percent_of_their_mean_size": 144.4}}}, {"quantity": "the reverse barrier, in eV", "methods_and_checks": ["Plane-wave PAW DFT, with waves that fade out about a cutoff of 510 eV and end at 561, the one k-point (¼, ¼, ¼) and 0.01 eV of Gaussian smearing. A learned potential proposed each route, and r²SCAN and HSE06 each relaxed its ends and its elastic band, unless a member's note says otherwise. The other hybrids are single points on HSE06's path, and the other functionals on r²SCAN's. Each member has its own lowest route, so the partner atoms can differ, as well as what the series changes. A route has a start and an end. Each is this route's own local minimum, with the reactants or the products side by side, and their lowest form can lie well under it. A site alone was relaxed once from the clean stack's structure, with no search for lower forms. Against 10 measured activation energies of H₂'s reaction with dangling bonds and of the H's loss, with zero-point terms, HSE06 was 0.35 eV off on average (16% of their size). That missed our marks, but beat predicting no change between like cases. The others' mean misses were: HISS 0.36 eV (17%), r²SCAN 0.39 eV (18%). At the Si and Ge of a channel, its barriers counted from H₂ in the gas were on average 0.33 eV too low (21%), and its energies to free an H atom 0.48 eV too high (18%). Some of the measured barriers count from H₂ dissolved in the oxide, which could move that first error by 0.1 eV (6%) either way. Those are all in Si, SiGe, SiC or SiO₂, and no other material's, passivant's or step's energy was checked."], "members": [{"member": "a dangling bond on Si, backed by three O, at H124, 3.8 Å into the amorphous SiO₂ from interface 1, Si(001) under SiO₂", "HSE06": 0.16, "HISS": 0.25, "LC-ωPBE": 0.26, "r²SCAN": 0.12, "r²SCAN+rVV10": 0.12, "RPBE": 0.08}, {"member": "a dangling bond on Si, backed by three O, at H128, 3.3 Å into the amorphous SiO₂ from interface 1, Si(001) under SiO₂", "note": "In r²SCAN another route's end, with the products placed otherwise, lies 0.51 eV under this one's, so the barrier from there is that much higher.", "HSE06": 0.25, "HISS": 0.33, "LC-ωPBE": 0.35, "r²SCAN": 0.2, "r²SCAN+rVV10": 0.21, "RPBE": 0.18}, {"member": "a dangling bond on Si, backed by three Si (a centre of the Pb family), at H119, 1.3 Å into the Si from interface 1, Si(001) under SiO₂", "note": "In HSE06 and r²SCAN the H that is given off ends bonded to Si105, and not as a free atom.", "HSE06": 0.44, "HISS": 0.52, "LC-ωPBE": 0.59, "r²SCAN": 0.4, "r²SCAN+rVV10": 0.39, "RPBE": 0.37}], "agreement": {"margin": 0.05, "all methods": {"on_each_member's_sign": {"agree": 3, "disagree": 0}, "on_each_pair's_order": {"agree": 3, "disagree": 0}}, "HISS against HSE06": {"on_each_member's_sign": {"agree": 3, "disagree": 0}, "on_each_pair's_order": {"agree": 3, "disagree": 0}, "mean_difference": 0.0833, "mean_absolute_difference_as_percent_of_the_mean_size": 29.4, "mean_absolute_difference_in_changes_between_members_as_percent_of_their_mean_size": 3.6}, "LC-ωPBE against HSE06": {"on_each_member's_sign": {"agree": 3, "disagree": 0}, "on_each_pair's_order": {"agree": 3, "disagree": 0}, "mean_difference": 0.117, "mean_absolute_difference_as_percent_of_the_mean_size": 41.2, "mean_absolute_difference_in_changes_between_members_as_percent_of_their_mean_size": 17.9}, "r²SCAN against HSE06": {"on_each_member's_sign": {"agree": 3, "disagree": 0}, "on_each_pair's_order": {"agree": 3, "disagree": 0}, "mean_difference": -0.0433, "mean_absolute_difference_as_percent_of_the_mean_size": 15.3, "mean_absolute_difference_in_changes_between_members_as_percent_of_their_mean_size": 3.6}, "r²SCAN+rVV10 against HSE06": {"on_each_member's_sign": {"agree": 3, "disagree": 0}, "on_each_pair's_order": {"agree": 3, "disagree": 0}, "mean_difference": -0.0433, "mean_absolute_difference_as_percent_of_the_mean_size": 15.3, "mean_absolute_difference_in_changes_between_members_as_percent_of_their_mean_size": 3.6}, "RPBE against HSE06": {"on_each_member's_sign": {"agree": 3, "disagree": 0}, "on_each_pair's_order": {"agree": 3, "disagree": 0}, "mean_difference": -0.0733, "mean_absolute_difference_as_percent_of_the_mean_size": 25.9, "mean_absolute_difference_in_changes_between_members_as_percent_of_their_mean_size": 3.6}}}, {"quantity": "the reaction energy, in eV", "methods_and_checks": ["Plane-wave PAW DFT, with waves that fade out about a cutoff of 510 eV and end at 561, the one k-point (¼, ¼, ¼) and 0.01 eV of Gaussian smearing. A learned potential proposed each route, and r²SCAN and HSE06 each relaxed its ends and its elastic band, unless a member's note says otherwise. The other hybrids are single points on HSE06's path, and the other functionals on r²SCAN's. Each member has its own lowest route, so the partner atoms can differ, as well as what the series changes. A route has a start and an end. Each is this route's own local minimum, with the reactants or the products side by side, and their lowest form can lie well under it. A site alone was relaxed once from the clean stack's structure, with no search for lower forms. Against 10 measured activation energies of H₂'s reaction with dangling bonds and of the H's loss, with zero-point terms, HSE06 was 0.35 eV off on average (16% of their size). That missed our marks, but beat predicting no change between like cases. The others' mean misses were: HISS 0.36 eV (17%), r²SCAN 0.39 eV (18%). At the Si and Ge of a channel, its barriers counted from H₂ in the gas were on average 0.33 eV too low (21%), and its energies to free an H atom 0.48 eV too high (18%). Some of the measured barriers count from H₂ dissolved in the oxide, which could move that first error by 0.1 eV (6%) either way. Those are all in Si, SiGe, SiC or SiO₂, and no other material's, passivant's or step's energy was checked."], "members": [{"member": "a dangling bond on Si, backed by three O, at H124, 3.8 Å into the amorphous SiO₂ from interface 1, Si(001) under SiO₂", "HSE06": 0.24, "HISS": 0.17, "LC-ωPBE": 0.18, "r²SCAN": 0.29, "r²SCAN+rVV10": 0.28, "RPBE": 0.43}, {"member": "a dangling bond on Si, backed by three O, at H128, 3.3 Å into the amorphous SiO₂ from interface 1, Si(001) under SiO₂", "note": "In r²SCAN another route's end, with the products placed otherwise, lies 0.51 eV under this one's, so the barrier from there is that much higher.", "HSE06": 0.26, "HISS": 0.19, "LC-ωPBE": 0.21, "r²SCAN": 0.31, "r²SCAN+rVV10": 0.3, "RPBE": 0.44}, {"member": "a dangling bond on Si, backed by three Si (a centre of the Pb family), at H119, 1.3 Å into the Si from interface 1, Si(001) under SiO₂", "note": "In HSE06 and r²SCAN the H that is given off ends bonded to Si105, and not as a free atom.", "HSE06": 0.15, "HISS": 0.24, "LC-ωPBE": 0.29, "r²SCAN": 0.13, "r²SCAN+rVV10": 0.14, "RPBE": 0.07}], "agreement": {"margin": 0.05, "all methods": {"on_each_member's_sign": {"agree": 3, "disagree": 0}, "on_each_pair's_order": {"agree": 0, "disagree": 2, "too_close_to_tell": 1}}, "HISS against HSE06": {"on_each_member's_sign": {"agree": 3, "disagree": 0}, "on_each_pair's_order": {"agree": 0, "disagree": 1, "too_close_to_tell": 2}, "mean_difference": -0.0167, "mean_absolute_difference_as_percent_of_the_mean_size": 35.4, "mean_absolute_difference_in_changes_between_members_as_percent_of_their_mean_size": 145.5}, "LC-ωPBE against HSE06": {"on_each_member's_sign": {"agree": 3, "disagree": 0}, "on_each_pair's_order": {"agree": 0, "disagree": 2, "too_close_to_tell": 1}, "mean_difference": 0.01, "mean_absolute_difference_as_percent_of_the_mean_size": 38.5, "mean_absolute_difference_in_changes_between_members_as_percent_of_their_mean_size": 181.8}, "r²SCAN against HSE06": {"on_each_member's_sign": {"agree": 3, "disagree": 0}, "on_each_pair's_order": {"agree": 2, "disagree": 0, "too_close_to_tell": 1}, "mean_difference": 0.0267, "mean_absolute_difference_as_percent_of_the_mean_size": 18.5, "mean_absolute_difference_in_changes_between_members_as_percent_of_their_mean_size": 63.6}, "r²SCAN+rVV10 against HSE06": {"on_each_member's_sign": {"agree": 3, "disagree": 0}, "on_each_pair's_order": {"agree": 2, "disagree": 0, "too_close_to_tell": 1}, "mean_difference": 0.0233, "mean_absolute_difference_as_percent_of_the_mean_size": 13.8, "mean_absolute_difference_in_changes_between_members_as_percent_of_their_mean_size": 45.5}, "RPBE against HSE06": {"on_each_member's_sign": {"agree": 3, "disagree": 0}, "on_each_pair's_order": {"agree": 2, "disagree": 0, "too_close_to_tell": 1}, "mean_difference": 0.0967, "mean_absolute_difference_as_percent_of_the_mean_size": 69.2, "mean_absolute_difference_in_changes_between_members_as_percent_of_their_mean_size": 245.5}}}, {"quantity": "the top's height over the separated reactants, with the site neutral, any molecule in the gas and any carrier at the band edge of Si, in eV", "methods_and_checks": ["Plane-wave PAW DFT, with waves that fade out about a cutoff of 510 eV and end at 561, the one k-point (¼, ¼, ¼) and 0.01 eV of Gaussian smearing. A learned potential proposed each route, and r²SCAN and HSE06 each relaxed its ends and its elastic band, unless a member's note says otherwise. The other hybrids are single points on HSE06's path, and the other functionals on r²SCAN's. Each member has its own lowest route, so the partner atoms can differ, as well as what the series changes. A route has a start and an end. Each is this route's own local minimum, with the reactants or the products side by side, and their lowest form can lie well under it. A site alone was relaxed once from the clean stack's structure, with no search for lower forms. Against 10 measured activation energies of H₂'s reaction with dangling bonds and of the H's loss, with zero-point terms, HSE06 was 0.35 eV off on average (16% of their size). That missed our marks, but beat predicting no change between like cases. The others' mean misses were: HISS 0.36 eV (17%), r²SCAN 0.39 eV (18%). At the Si and Ge of a channel, its barriers counted from H₂ in the gas were on average 0.33 eV too low (21%), and its energies to free an H atom 0.48 eV too high (18%). Some of the measured barriers count from H₂ dissolved in the oxide, which could move that first error by 0.1 eV (6%) either way. Those are all in Si, SiGe, SiC or SiO₂, and no other material's, passivant's or step's energy was checked."], "members": [{"member": "a dangling bond on Si, backed by three O, at H124, 3.8 Å into the amorphous SiO₂ from interface 1, Si(001) under SiO₂", "HSE06": 0.56, "HISS": 0.55, "LC-ωPBE": 0.63, "r²SCAN": 0.5, "r²SCAN+rVV10": 0.42, "RPBE": 0.82}, {"member": "a dangling bond on Si, backed by three O, at H128, 3.3 Å into the amorphous SiO₂ from interface 1, Si(001) under SiO₂", "note": "In r²SCAN another route's end, with the products placed otherwise, lies 0.51 eV under this one's, so the barrier from there is that much higher.", "HSE06": 0.64, "HISS": 0.62, "LC-ωPBE": 0.7, "r²SCAN": 0.58, "r²SCAN+rVV10": 0.49, "RPBE": 0.93}, {"member": "a dangling bond on Si, backed by three Si (a centre of the Pb family), at H119, 1.3 Å into the Si from interface 1, Si(001) under SiO₂", "note": "In HSE06 and r²SCAN the H that is given off ends bonded to Si105, and not as a free atom.", "HSE06": 1.04, "HISS": 1.16, "LC-ωPBE": 1.31, "r²SCAN": 0.93, "r²SCAN+rVV10": 0.83, "RPBE": 1.18}], "agreement": {"margin": 0.05, "all methods": {"on_each_member's_sign": {"agree": 3, "disagree": 0}, "on_each_pair's_order": {"agree": 3, "disagree": 0}}, "HISS against HSE06": {"on_each_member's_sign": {"agree": 3, "disagree": 0}, "on_each_pair's_order": {"agree": 3, "disagree": 0}, "mean_difference": 0.03, "mean_absolute_difference_as_percent_of_the_mean_size": 6.7, "mean_absolute_difference_in_changes_between_members_as_percent_of_their_mean_size": 29.2}, "LC-ωPBE against HSE06": {"on_each_member's_sign": {"agree": 3, "disagree": 0}, "on_each_pair's_order": {"agree": 3, "disagree": 0}, "mean_difference": 0.133, "mean_absolute_difference_as_percent_of_the_mean_size": 17.9, "mean_absolute_difference_in_changes_between_members_as_percent_of_their_mean_size": 43.8}, "r²SCAN against HSE06": {"on_each_member's_sign": {"agree": 3, "disagree": 0}, "on_each_pair's_order": {"agree": 3, "disagree": 0}, "mean_difference": -0.0767, "mean_absolute_difference_as_percent_of_the_mean_size": 10.3, "mean_absolute_difference_in_changes_between_members_as_percent_of_their_mean_size": 10.4}, "r²SCAN+rVV10 against HSE06": {"on_each_member's_sign": {"agree": 3, "disagree": 0}, "on_each_pair's_order": {"agree": 3, "disagree": 0}, "mean_difference": -0.167, "mean_absolute_difference_as_percent_of_the_mean_size": 22.3, "mean_absolute_difference_in_changes_between_members_as_percent_of_their_mean_size": 14.6}, "RPBE against HSE06": {"on_each_member's_sign": {"agree": 3, "disagree": 0}, "on_each_pair's_order": {"agree": 3, "disagree": 0}, "mean_difference": 0.23, "mean_absolute_difference_as_percent_of_the_mean_size": 30.8, "mean_absolute_difference_in_changes_between_members_as_percent_of_their_mean_size": 31.3}}}, {"quantity": "the reaction energy between the separated reactants and products, in eV", "methods_and_checks": ["Plane-wave PAW DFT, with waves that fade out about a cutoff of 510 eV and end at 561, the one k-point (¼, ¼, ¼) and 0.01 eV of Gaussian smearing. A learned potential proposed each route, and r²SCAN and HSE06 each relaxed its ends and its elastic band, unless a member's note says otherwise. The other hybrids are single points on HSE06's path, and the other functionals on r²SCAN's. Each member has its own lowest route, so the partner atoms can differ, as well as what the series changes. A route has a start and an end. Each is this route's own local minimum, with the reactants or the products side by side, and their lowest form can lie well under it. A site alone was relaxed once from the clean stack's structure, with no search for lower forms. Against 10 measured activation energies of H₂'s reaction with dangling bonds and of the H's loss, with zero-point terms, HSE06 was 0.35 eV off on average (16% of their size). That missed our marks, but beat predicting no change between like cases. The others' mean misses were: HISS 0.36 eV (17%), r²SCAN 0.39 eV (18%). At the Si and Ge of a channel, its barriers counted from H₂ in the gas were on average 0.33 eV too low (21%), and its energies to free an H atom 0.48 eV too high (18%). Some of the measured barriers count from H₂ dissolved in the oxide, which could move that first error by 0.1 eV (6%) either way. Those are all in Si, SiGe, SiC or SiO₂, and no other material's, passivant's or step's energy was checked."], "members": [{"member": "a dangling bond on Si, backed by three O, at H124, 3.8 Å into the amorphous SiO₂ from interface 1, Si(001) under SiO₂", "HSE06": 0.26, "HISS": 0.19, "LC-ωPBE": 0.23, "r²SCAN": 0.39, "r²SCAN+rVV10": 0.37, "RPBE": 0.5}, {"member": "a dangling bond on Si, backed by three O, at H128, 3.3 Å into the amorphous SiO₂ from interface 1, Si(001) under SiO₂", "note": "In r²SCAN another route's end, with the products placed otherwise, lies 0.51 eV under this one's, so the barrier from there is that much higher.", "HSE06": 0.3, "HISS": 0.22, "LC-ωPBE": 0.26, "r²SCAN": 0.43, "r²SCAN+rVV10": 0.41, "RPBE": 0.55}, {"member": "a dangling bond on Si, backed by three Si (a centre of the Pb family), at H119, 1.3 Å into the Si from interface 1, Si(001) under SiO₂", "note": "In HSE06 and r²SCAN the H that is given off ends bonded to Si105, and not as a free atom.", "HSE06": 1.1, "HISS": 1.04, "LC-ωPBE": 1.0, "r²SCAN": 1.23, "r²SCAN+rVV10": 1.2, "RPBE": 1.33}], "agreement": {"margin": 0.05, "all methods": {"on_each_member's_sign": {"agree": 3, "disagree": 0}, "on_each_pair's_order": {"agree": 2, "disagree": 0, "too_close_to_tell": 1}}, "HISS against HSE06": {"on_each_member's_sign": {"agree": 3, "disagree": 0}, "on_each_pair's_order": {"agree": 2, "disagree": 0, "too_close_to_tell": 1}, "mean_difference": -0.07, "mean_absolute_difference_as_percent_of_the_mean_size": 12.7, "mean_absolute_difference_in_changes_between_members_as_percent_of_their_mean_size": 2.4}, "LC-ωPBE against HSE06": {"on_each_member's_sign": {"agree": 3, "disagree": 0}, "on_each_pair's_order": {"agree": 2, "disagree": 0, "too_close_to_tell": 1}, "mean_difference": -0.0567, "mean_absolute_difference_as_percent_of_the_mean_size": 10.2, "mean_absolute_difference_in_changes_between_members_as_percent_of_their_mean_size": 8.3}, "r²SCAN against HSE06": {"on_each_member's_sign": {"agree": 3, "disagree": 0}, "on_each_pair's_order": {"agree": 2, "disagree": 0, "too_close_to_tell": 1}, "mean_difference": 0.13, "mean_absolute_difference_as_percent_of_the_mean_size": 23.5, "mean_absolute_difference_in_changes_between_members_as_percent_of_their_mean_size": 0.0}, "r²SCAN+rVV10 against HSE06": {"on_each_member's_sign": {"agree": 3, "disagree": 0}, "on_each_pair's_order": {"agree": 2, "disagree": 0, "too_close_to_tell": 1}, "mean_difference": 0.107, "mean_absolute_difference_as_percent_of_the_mean_size": 19.3, "mean_absolute_difference_in_changes_between_members_as_percent_of_their_mean_size": 1.2}, "RPBE against HSE06": {"on_each_member's_sign": {"agree": 3, "disagree": 0}, "on_each_pair's_order": {"agree": 2, "disagree": 0, "too_close_to_tell": 1}, "mean_difference": 0.24, "mean_absolute_difference_as_percent_of_the_mean_size": 43.4, "mean_absolute_difference_in_changes_between_members_as_percent_of_their_mean_size": 2.4}}}]}